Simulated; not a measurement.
{"formula": "GeBrCl", "space_group": "P-1", "property": "band gap", "method": {"name": "HSE06, without phonons or spin–orbit coupling, but for the values that name the coupling", "program": "dft", "known_error": ""}, "notes": ["HSE06's band edges were sought on its k-mesh, at points where the ground state's bands lie at or near their edges, and where its own levels pointed to a narrower gap. So a place that symmetry doesn't fix is usually taken from those bands, and is only rough.", "Coordinates of k are in the reciprocal axes of the conventional cell."], "caution": "The crystal's structure or ground state is in some doubt; see the notes after the results.", "values": {"band_gap_eV": 3.34, "gap_type": "indirect", "valence_top_at": "near k = (0.19, 0.19, 0)", "conduction_bottom_at": "near k = (0.04, −0.4, 0.4)", "least_direct_gap_eV": 3.59, "least_direct_gap_at": "near k = (0.02, 0.04, −0.26)", "band_gap_with_spin_orbit_eV": 3.31}, "structure": {"cell": {"a": 4.365, "b": 6.739, "c": 6.396, "alpha": 76.73, "beta": 70.66, "gamma": 76.26}, "sites": [["Ge", "2i", 0.2363, 0.2262, 0.488], ["Br", "2i", 0.3116, 0.6002, 0.2607], ["Cl", "2i", -0.0393, 0.8447, 0.7741]], "relaxed_in": "r²SCAN+rVV10", "starting_structure": "a calculated one, made by putting other elements into a structure from the Materials Project or the Crystallography Open Database and relaxing it with the learned potential PET-OMat"}, "ground_state": {"method": "r²SCAN+rVV10", "program": "dft", "energy_above_hull_meV_per_atom": 25, "band_gap_eV": 2.8, "magnetic_order": "none"}, "notes_on_the_results": {"notes": ["The gap with spin–orbit coupling is HSE06's, less the 0.03 eV that the coupling takes from the gap in r²SCAN on this structure.", "The remaining notes are on the crystal's structure and ground state.", "The crystal's relaxation moved far from the starting structure.", "Another structure of this formula, one from our own calculations in space group Pnma, whose strongest bonds, judged by their lengths, form chains, lies 23 meV per atom below the crystal."]}, "run_times": {"this_property": ["HSE06 single point with band energies (6 atoms, 72 k-points, bands at 8 k-points): 17 s on 16 vCPUs (Intel Xeon).", "r²SCAN single point, 2 runs (6 atoms): 7 s (60 k-points) and 15 s (270 k-points) on 4 vCPUs (Intel Xeon).", "r²SCAN single point with band energies (6 atoms, 60 k-points, bands at 218 k-points): 6 s on 16 vCPUs (Intel Xeon).", "r²SCAN single point with band energies, 2 runs (6 atoms, 60 k-points): 6 s (bands at 15 k-points) and 7 s (bands at 74 k-points) on 4 vCPUs (Intel Xeon).", "r²SCAN+SOC single point with band energies (6 atoms, 60 k-points, with a search for the band edges over many further k-points): 9 s on 16 vCPUs (Intel Xeon).", "Together these used 11 vCPU-minutes.", "Of these, the runs added for a study of the band edges with spin–orbit coupling (methods run: r²SCAN, r²SCAN+SOC) used 6.3 vCPU-minutes.", "A calculation may also rest on runs that weren't added for it."]}}